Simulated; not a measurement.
{"formula": "HfZr6In5", "space_group": "P2/m", "property": "Bader charges", "method": {"name": "r²SCAN, with Bader's analysis of the density", "program": "our DFT code", "known_error": "In our tests on over 100 crystals, our DFT code's and VASP's mean charges of an element differed by 0.01 e in the median, and by about 0.3 e at most, in perchlorates, where our DFT code's match a calculation with all the electrons."}, "notes": ["Sites are numbered by element in the order of the structure's list, and are given only where an element's atoms differ by 0.05 e or more.", "A Bader charge is not an oxidation state: in a salt it's usually smaller, and in an alloy it also counts how the atoms share the space.", "Our own script averages the atoms' charges, and gives any maximum of the density on a bond between two like atoms of a non-metal or metalloid to those atoms.", "Electrons between the atoms, as in an electride, count as an atom's unless the density has a maximum there.", "The values leave out spin–orbit coupling."], "values": {"mean_charges_e": {"Hf": 0.24, "Zr": 0.78, "In": -0.99}, "charges_of_unlike_sites_e": {"In1": -1.09, "In2": -1.0, "In3": -0.93}, "mean_basin_volumes_Å3": {"Hf": 21.4, "Zr": 18.9, "In": 26.2}}, "structure": {"cell": {"a": 5.372, "b": 6.366, "c": 7.776, "beta": 93.25}, "sites": [["Hf", "1a", 0, 0, 0], ["Zr", "2j", 0.5, 0.246, 0], ["Zr", "4o", 0.1612, 0.2488, 0.333], ["In", "1b", 0, 0.5, 0], ["In", "2m", 0.3297, 0, 0.673], ["In", "2n", 0.3364, 0.5, 0.6643]], "relaxed_in": "r²SCAN", "starting_structure": "a calculated one from the Alexandria database"}, "ground_state": {"method": "r²SCAN", "program": "our DFT code", "energy_above_hull_meV_per_atom": 33, "magnetic_order": "none"}, "run_times": {"this_property": ["Our DFT code, r²SCAN single point with Bader charges (12 atoms, 324 k-points): 23 s on 16 vCPUs (AMD EPYC)."]}}